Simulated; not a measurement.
{"formula": "RbK2NaBr4", "space_group": "Cmcm", "property": "electric field gradients and quadrupole couplings", "method": {"name": "r²SCAN+rVV10", "program": "dft", "known_error": "In our tests on 74 crystals, 83 quadrupole couplings of various elements lay typically 10% from the measured ones, and within 25% four times in five, though small ones can be far off."}, "notes": ["The gradients are for atoms at rest. Vzz is the tensor's principal value of largest size. A coupling is the size of eQVzz/h, for the isotope's tabulated quadrupole moment Q (Stone, IAEA, INDC(NDS)-0833, 2021). A site's number counts its element's sites in the structure's order.", "The remaining notes are on the crystal's structure and ground state.", "The gap of a halide in r²SCAN+rVV10 is typically 25 to 35% too narrow, by our tests."], "caution": "Some of these results are doubtful; see the notes after them.", "structure": {"cell": {"a": 4.681, "b": 15.513, "c": 15.697}, "sites": [["Rb", "4c", 0, 0.1257, 0.25], ["K", "8f", 0, 0.37, 0.0492], ["Na", "4c", 0, 0.8615, 0.25], ["Br", "4a", 0, 0, 0], ["Br", "4c", 0, 0.458, 0.25], ["Br", "8f", 0, 0.2617, 0.6231]], "relaxed_in": "r²SCAN+rVV10", "starting_structure": "a calculated one from the Alexandria database"}, "values": {"sites": {"Rb": {"Vzz_1e21_V_per_m2": -1.7, "asymmetry": 0.14, "isotope": "87Rb", "quadrupole_coupling_size_MHz": 5.5, "highest_NQR_line_MHz": 2.76}, "K": {"Vzz_1e21_V_per_m2": 0.78, "asymmetry": 0.23, "isotope": "39K", "quadrupole_coupling_size_MHz": 1.13, "highest_NQR_line_MHz": 0.572}, "Na": {"Vzz_1e21_V_per_m2": 0.33, "asymmetry": 0.64, "isotope": "23Na", "quadrupole_coupling_size_MHz": 0.826, "highest_NQR_line_MHz": 0.441}, "Br1": {"Vzz_1e21_V_per_m2": 1.04, "asymmetry": 0.0, "Vzz_axis": "at 70° to its shortest bond (to K)", "isotope": "79Br", "quadrupole_coupling_size_MHz": 7.73, "highest_NQR_line_MHz": 3.87}, "Br2": {"Vzz_1e21_V_per_m2": -3.69, "asymmetry": 0.86, "Vzz_axis": "along c", "isotope": "79Br", "quadrupole_coupling_size_MHz": 27.6, "highest_NQR_line_MHz": 15.4}, "Br3": {"Vzz_1e21_V_per_m2": -2.2, "asymmetry": 0.81, "Vzz_axis": "at 66° to its shortest bond (to Na)", "isotope": "79Br", "quadrupole_coupling_size_MHz": 16.5, "highest_NQR_line_MHz": 9.09}}}, "ground_state": {"method": "r²SCAN+rVV10", "program": "dft", "energy_above_hull_meV_per_atom": 56, "magnetic_order": "none"}, "notes_on_the_results": {"notes": ["By Löwdin's projections, Br1's p orbital along the axis of Vzz holds 1.94 electrons, and the two across it 1.93 each on average; Br2's p orbital along the axis of Vzz holds 1.94 electrons, and the two across it 1.91 each on average; Br3's p orbital along the axis of Vzz holds 1.93 electrons, and the two across it 1.92 each on average. These counts move charge from anions to cations, so they compare only between sites with like neighbours, and to about 0.03 electron. In our tests an imbalance of under 0.2 electron followed the gradient poorly.", "Where the asymmetry is near 1, Vzz's sign and axis say little."]}, "run_times": {"this_property": ["r²SCAN+rVV10 single point with electric field gradients (16 atoms, 80 k-points): 21 s on 16 vCPUs (Intel Xeon).", "r²SCAN+rVV10 single point (16 atoms, 80 k-points): 19 s on 16 vCPUs (Intel Xeon).", "Together these used 11 vCPU-minutes."]}}